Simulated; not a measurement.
{"title": "Infrared bands before and after a step. Inhibitor's displacement, on α-cristobalite SiO₂(101) with 4.9 single silanols per nm²: first SiMe₃(NMe₂) binds at O–H and loses NMe₂ as HNMe₂; and in this step SiH₂Cl₂ displaces the grafted silyl group, which leaves with Cl", "sort": "inhibitor's displacement", "process": "Steps of this sort occur in area-selective deposition. These molecules and this surface are one of many combinations that were calculated for comparison, and need not be a working process.", "equation": "O–SiMe₃* + SiH₂Cl₂ → O–SiH₂Cl* + SiMe₃Cl", "notation": "A star marks what is bound to the surface. The atoms before a grafted atom count the surface's hydrogens that its ligands have taken, and it may be bonded to more. Me is methyl and NMe₂ is dimethylamido.", "surface": "α-cristobalite SiO₂(101) with 4.9 single silanols per nm², carrying the product of O–H* + SiMe₃(NMe₂) → O–SiMe₃* + HNMe₂. Its Si atom is bonded to one O of the face's own", "molecules": ["SiMe₃(NMe₂), (dimethylamino)trimethylsilane (DMATMS)", "SiH₂Cl₂, dichlorosilane (DCS)"], "series": [{"series": "on α-cristobalite SiO₂(101) with 4.9 single silanols per nm²: first SiMe₃(NMe₂) binds at O–H and loses NMe₂ as HNMe₂; and in this step SiH₂L₂ displaces the grafted silyl group, which leaves with L", "what_changes": "the ligand L", "here": "Cl"}, {"series": "on α-cristobalite SiO₂(101) with 4.9 single silanols per nm²: first SiMe₃(NMe₂) binds at O–H and loses NMe₂ as HNMe₂; and in this step a precursor of Si displaces the grafted silyl group, which leaves with Cl", "what_changes": "the rest of the precursor", "here": "SiH₂Cl₂"}], "method": {"structures": "The slab was cut from the bulk crystal, with two sheets of tetrahedra. Its lowest layers are held at the bulk's places, and their cut bonds are capped with H. Its top was annealed with the learned potential PET-MAD-S 1.6, and r²SCAN+rVV10 then chose among several forms. The cell has r²SCAN+rVV10's own lattice constants. A learned potential (or in a few steps a rule) proposed the step's product, and r²SCAN+rVV10 in our DFT code relaxed it and the surface before the step. Lower forms may exist. The periodic cell is 12.86 by 12.86 Å at 99°, with about 10 Å of vacuum along z. For this record each method relaxed all but the 40 held atoms again, in that same cell, by our quasi-Newton optimiser on VASP's forces, to 0.015 eV/Å unless a doubt says otherwise.", "dft": "Plane-wave PAW DFT in VASP 6.6.1, with a cutoff of 520 eV, the Γ point alone, Gaussian smearing of 0.01 eV, a dipole correction, and no spin unless a note says so. A value is r²SCAN+rVV10's unless it names another method.", "vibrations": "Each method's force constants are from central differences of its forces, at ±0.03 Å, or ±0.015 Å for an H on C, N, O, F or another H. Only the atoms whose positions are listed move: the added and the reacting groups, some other groups whose bond to H the step stretches, shortens or turns, and some of the atoms that hold them. The others are held in place, and atoms that a translation of the slab relates share their constants.", "bands": "A band gathers nearby modes with one assignment, and gives their summed intensity and their mean wavenumber, weighted by the intensities of r²SCAN+rVV10's modes. Another method's modes, and those with every moving H replaced by D, are matched by overlap, and left out where that is poor. Modes under 300 cm⁻¹ aren't given, nor the slab's own, nor most that are dark because like groups move out of phase. A band's coupling is the kinetic energy that the held neighbours would have as free masses, as a share of its own. It's stated from 4%, where the band is less sure, and the band is left out from 8%, or from 30% for a ligand's own motion. Some that are given still lie among the slab's own phonons, and would mix with them.", "assignments": "Our code makes the assignments, by each bond's share of the potential energy and the bends' kinetic energies. Shares are rough for bends, and for bonds in a ring or a bridge, so a name with a share under half is unsure too. “On” lists a group's bonded neighbours, and a dash says nothing of a bond's order. Symmetric and antisymmetric compare a bridge's bonds to like atoms, and otherwise the like bonds of the atom that is named first. A skeletal bend changes the directions of the named atom's bonds to heavy atoms. Its share is scaled down above 1100 cm⁻¹, where such motion is mostly recoil. A group is called hydrogen-bonded if its H points towards a C, N, O or F within 2.2 Å, and weakly so within 2.6 Å. Those limits are 2.3 and 2.9 Å for a heavier chalcogen or halogen, and 1.8 and 2.05 Å for a hydride. A force constant is the Cartesian one between the bond's two atoms, along the bond, and not a valence one.", "intensities": "An intensity is the usual double-harmonic one, per mole of cells, for only the named directions of the field. The normal one is from the slope of the whole cell's dipole, so it includes the slab's screening, and is that for a field in the vacuum. That slope is found from the forces in fields of ±0.1 V/Å in PBEsol, and otherwise from the displacements. The in-plane one sums both directions, from PBEsol's Born charges by perturbation theory, with no dipole correction. These are rough on so few k-points, and what their sum misses zero by is taken off the slab's own heavy atoms. ", "anharmonicity": "“With anharmonicity” is an estimate for stretches of H, which takes each bond as a Morse oscillator whose exponent is from DFT's forces at ±0.06 Å, with one exponent for all of a carbon's H. It's rough for hydrogen-bonded groups."}, "known_errors": ["Against 27 measured bands of groups on oxides and nitrides, mostly as powders or films, r²SCAN+rVV10's wavenumbers (with anharmonicity for stretches of H, and otherwise harmonic) are a median 1.5% off, or 27 cm⁻¹, with 11 too high. 25 are within 6%, and the worst is 9% off. Of 24 differences of 20 cm⁻¹ or more between like bands, 19 have the right sign, and their median error is 60%. 2 more measured bands couldn't be matched with a calculated one. 1 hadn't finished, and couldn't turn the verdict. That missed our marks, which were a median of 2.5%, nine in ten within 6%, four signs in five, and differences to 50%.", "Intensities weren't checked on surfaces. In 21 measured bands of 8 small gases, r²SCAN+rVV10's are a median 18% off, and lie between 0.7 and 1.6 times the measured ones, which are themselves unsure by 10 to 20%.", "The former's intensities of over 10 km/mol changed by a median of under 1% (at most 87%).", "The former's intensities of over 10 km/mol changed by a median 3% (at most 25%).", "Wavenumbers are unscaled, and are for this one structure at rest, with its periodic images moving in phase. Overtones, Fermi resonances, line widths, temperature, other conformers and sites, and coupling to groups that are held are all left out."], "before_the_step": {"moving_atoms": "Si₄C₃H₁₁O₃", "modes_given": "33 of 63", "bands": [{"assignment": "O–H stretch of OH on Si", "at": "O105", "modes": 1, "harmonic_per_cm": {"r²SCAN+rVV10": 3783, "rev-vdW-DF2": 3653, "PBEsol": 3652}, "with_anharmonicity_per_cm": 3595, "harmonic_with_D_per_cm": 2755, "bond_Å": {"r²SCAN+rVV10": 0.963, "rev-vdW-DF2": 0.974, "PBEsol": 0.975}, "force_constant_eV_per_Å2": 48.9}, {"assignment": "O–H stretch of weakly hydrogen-bonded OH on Si", "at": "O100", "modes": 1, "harmonic_per_cm": {"r²SCAN+rVV10": 3695, "rev-vdW-DF2": 3535, "PBEsol": 3491}, "with_anharmonicity_per_cm": 3497, "harmonic_with_D_per_cm": 2691, "bond_Å": {"r²SCAN+rVV10": 0.968, "rev-vdW-DF2": 0.981, "PBEsol": 0.985}, "force_constant_eV_per_Å2": 47.1, "hydrogen_bond": "2.30 Å from H to O"}, {"assignment": "antisymmetric C–H stretch of CH₃ on Si", "at": "C113 C117 C121", "modes": 6, "harmonic_per_cm": {"r²SCAN+rVV10": 3094, "rev-vdW-DF2": 3010, "PBEsol": 3036}, "range_per_cm": [3089, 3098], "by_field_per_cm": {"normal": 3097, "in_plane": 3091}, "with_anharmonicity_per_cm": 2968, "harmonic_with_D_per_cm": 2288, "normal_intensity_km_per_mol": {"r²SCAN+rVV10": 17, "rev-vdW-DF2": 14, "PBEsol": 7.7}, "in_plane_intensity_km_per_mol": {"PBEsol": 15}, "bond_Å": {"r²SCAN+rVV10": 1.095, "rev-vdW-DF2": 1.103, "PBEsol": 1.104}, "force_constant_eV_per_Å2": 30.0}, {"assignment": "symmetric C–H stretch of CH₃ on Si", "at": "C113 C117 C121", "modes": 3, "harmonic_per_cm": {"r²SCAN+rVV10": 3008, "rev-vdW-DF2": 2931, "PBEsol": 2945}, "with_anharmonicity_per_cm": 2882, "harmonic_with_D_per_cm": 2162, "normal_intensity_km_per_mol": {"r²SCAN+rVV10": 2.2, "rev-vdW-DF2": 2.5, "PBEsol": 1.6}, "in_plane_intensity_km_per_mol": {"PBEsol": 6.8}, "bond_Å": {"r²SCAN+rVV10": 1.095, "rev-vdW-DF2": 1.103, "PBEsol": 1.104}, "force_constant_eV_per_Å2": 30.0}, {"assignment": "antisymmetric deformation of CH₃ on Si", "at": "C113 C117 C121", "modes": 6, "harmonic_per_cm": {"r²SCAN+rVV10": 1455, "rev-vdW-DF2": 1414, "PBEsol": 1388}, "range_per_cm": [1434, 1465], "by_field_per_cm": {"normal": 1460, "in_plane": 1449}, "harmonic_with_D_per_cm": 1049, "in_plane_intensity_km_per_mol": {"PBEsol": 6.0}}, {"assignment": "umbrella of CH₃ on Si", "at": "C113 C117 C121", "modes": 3, "harmonic_per_cm": {"r²SCAN+rVV10": 1272, "rev-vdW-DF2": 1243, "PBEsol": 1216}, "range_per_cm": [1268, 1279], "harmonic_with_D_per_cm": 1013, "normal_intensity_km_per_mol": {"r²SCAN+rVV10": 19, "rev-vdW-DF2": 17, "PBEsol": 21}, "in_plane_intensity_km_per_mol": {"PBEsol": 97}}, {"assignment": "antisymmetric Si–O stretch of O on two Si", "at": "O98", "modes": 1, "harmonic_per_cm": {"r²SCAN+rVV10": 1084, "rev-vdW-DF2": 1041, "PBEsol": 1055}, "harmonic_with_D_per_cm": 1084, "bond_Å": {"r²SCAN+rVV10": 1.626, "rev-vdW-DF2": 1.64, "PBEsol": 1.637}, "force_constant_eV_per_Å2": 25.6}, {"assignment": "bend of OH on Si", "at": "O100", "share_percent": 63, "mixed_with": "Si–O stretch of OH on Si (19%); motion of the slab's own bonds (17%)", "modes": 1, "harmonic_per_cm": {"r²SCAN+rVV10": 980, "rev-vdW-DF2": 974, "PBEsol": 988}, "normal_intensity_km_per_mol": {"r²SCAN+rVV10": 1.2, "rev-vdW-DF2": 4.7, "PBEsol": 5.2}}, {"assignment": "Si–O stretch of OH on Si", "at": "O105", "share_percent": 51, "mixed_with": "bend of OH on Si (26%); motion of the slab's own bonds (23%)", "modes": 1, "harmonic_per_cm": {"r²SCAN+rVV10": 952, "rev-vdW-DF2": 928, "PBEsol": 928}, "bond_Å": {"r²SCAN+rVV10": 1.63, "rev-vdW-DF2": 1.645, "PBEsol": 1.643}, "force_constant_eV_per_Å2": 26.3}, {"assignment": "Si–O stretch of OH on Si", "at": "O100 O105", "share_percent": 55, "mixed_with": "bend of OH on Si (22%); motion of the slab's own bonds (17%)", "modes": 2, "harmonic_per_cm": {"r²SCAN+rVV10": 902, "rev-vdW-DF2": 876, "PBEsol": 884}, "range_per_cm": [892, 910], "by_field_per_cm": {"normal": 907, "in_plane": 897}, "bond_Å": {"r²SCAN+rVV10": 1.631, "rev-vdW-DF2": 1.645, "PBEsol": 1.643}, "force_constant_eV_per_Å2": 26.1}, {"assignment": "rock of CH₃ on Si", "at": "C113 C117 C121", "share_percent": 71, "modes": 3, "harmonic_per_cm": {"r²SCAN+rVV10": 858, "rev-vdW-DF2": 841, "PBEsol": 831}, "range_per_cm": [852, 875], "by_field_per_cm": {"normal": 873, "in_plane": 857}}, {"assignment": "rock of CH₃ on Si", "at": "C113 C117 C121", "share_percent": 58, "mixed_with": "antisymmetric Si–C stretch of CH₃ on Si (28%)", "modes": 2, "harmonic_per_cm": {"r²SCAN+rVV10": 762, "rev-vdW-DF2": 747, "PBEsol": 739}, "range_per_cm": [758, 767], "harmonic_with_D_per_cm": 621, "normal_intensity_km_per_mol": {"r²SCAN+rVV10": 0.1, "rev-vdW-DF2": 0.2, "PBEsol": 0.1}}, {"assignment": "rock of CH₃ on Si", "at": "C113 C117 C121", "share_percent": 51, "mixed_with": "antisymmetric Si–C stretch of CH₃ on Si (23%); motion of the slab's own bonds (19%)", "coupling_percent": 21, "modes": 2, "harmonic_per_cm": {"r²SCAN+rVV10": 665, "rev-vdW-DF2": 659, "PBEsol": 641}, "range_per_cm": [665, 694], "harmonic_with_D_per_cm": 501, "normal_intensity_km_per_mol": {"r²SCAN+rVV10": 1.8, "rev-vdW-DF2": 0.2, "PBEsol": 0.1}}, {"assignment": "symmetric Si–C stretch of CH₃ on Si", "at": "C113 C117 C121", "share_percent": 72, "mixed_with": "symmetric Si–O stretch of O on two Si (16%)", "coupling_percent": 10, "modes": 1, "harmonic_per_cm": {"r²SCAN+rVV10": 600, "rev-vdW-DF2": 579, "PBEsol": 586}, "harmonic_with_D_per_cm": 545, "bond_Å": {"r²SCAN+rVV10": 1.86, "rev-vdW-DF2": 1.871, "PBEsol": 1.864}, "force_constant_eV_per_Å2": 15.3}], "strongest_left_out_for_their_coupling": ["torsion of OH on Si", "antisymmetric Si–C stretch of CH₃ on Si", "symmetric Si–O stretch of O on two Si", "skeletal bend at Si on three C and O"]}, "after_the_step": {"moving_atoms": "Si₄H₄O₃Cl", "modes_given": "13 of 36", "bands": [{"assignment": "O–H stretch of OH on Si", "at": "O105", "modes": 1, "harmonic_per_cm": {"r²SCAN+rVV10": 3834, "rev-vdW-DF2": 3705, "PBEsol": 3723}, "with_anharmonicity_per_cm": 3649, "harmonic_with_D_per_cm": 2792, "bond_Å": {"r²SCAN+rVV10": 0.96, "rev-vdW-DF2": 0.971, "PBEsol": 0.971}, "force_constant_eV_per_Å2": 50.3}, {"assignment": "O–H stretch of weakly hydrogen-bonded OH on Si", "at": "O100", "modes": 1, "harmonic_per_cm": {"r²SCAN+rVV10": 3743, "rev-vdW-DF2": 3612, "PBEsol": 3579}, "with_anharmonicity_per_cm": 3547, "harmonic_with_D_per_cm": 2725, "bond_Å": {"r²SCAN+rVV10": 0.965, "rev-vdW-DF2": 0.976, "PBEsol": 0.979}, "force_constant_eV_per_Å2": 47.9, "hydrogen_bond": "2.54 Å from H to Cl"}, {"assignment": "antisymmetric Si–H stretch of SiH₂ on Cl and O", "at": "Si125", "modes": 1, "harmonic_per_cm": {"r²SCAN+rVV10": 2272, "rev-vdW-DF2": 2206, "PBEsol": 2199}, "with_anharmonicity_per_cm": 2194, "harmonic_with_D_per_cm": 1645, "normal_intensity_km_per_mol": {"r²SCAN+rVV10": 1.4, "rev-vdW-DF2": 0.2, "PBEsol": 5.7}, "in_plane_intensity_km_per_mol": {"PBEsol": 100}, "bond_Å": {"r²SCAN+rVV10": 1.472, "rev-vdW-DF2": 1.483, "PBEsol": 1.488}, "force_constant_eV_per_Å2": 17.6}, {"assignment": "symmetric Si–H stretch of SiH₂ on Cl and O", "at": "Si125", "modes": 1, "harmonic_per_cm": {"r²SCAN+rVV10": 2265, "rev-vdW-DF2": 2194, "PBEsol": 2187}, "with_anharmonicity_per_cm": 2187, "harmonic_with_D_per_cm": 1619, "normal_intensity_km_per_mol": {"r²SCAN+rVV10": 20, "rev-vdW-DF2": 18, "PBEsol": 12}, "in_plane_intensity_km_per_mol": {"PBEsol": 60}, "bond_Å": {"r²SCAN+rVV10": 1.472, "rev-vdW-DF2": 1.483, "PBEsol": 1.488}, "force_constant_eV_per_Å2": 17.6}, {"assignment": "antisymmetric Si–O stretch of O on two Si", "at": "O98", "modes": 1, "harmonic_per_cm": {"r²SCAN+rVV10": 1168, "rev-vdW-DF2": 1125, "PBEsol": 1145}, "harmonic_with_D_per_cm": 1164, "bond_Å": {"r²SCAN+rVV10": 1.613, "rev-vdW-DF2": 1.626, "PBEsol": 1.621}, "force_constant_eV_per_Å2": 27.6}, {"assignment": "scissor of SiH₂ on Cl and O", "at": "Si125", "modes": 1, "harmonic_per_cm": {"r²SCAN+rVV10": 986, "rev-vdW-DF2": 948, "PBEsol": 928}}, {"assignment": "Si–O stretch of OH on Si", "at": "O100 O105", "share_percent": 64, "mixed_with": "motion of the slab's own bonds (22%)", "modes": 2, "harmonic_per_cm": {"r²SCAN+rVV10": 958, "rev-vdW-DF2": 934, "PBEsol": 942}, "range_per_cm": [951, 959], "harmonic_with_D_per_cm": 931, "bond_Å": {"r²SCAN+rVV10": 1.626, "rev-vdW-DF2": 1.639, "PBEsol": 1.634}, "force_constant_eV_per_Å2": 27.1}, {"assignment": "wag of SiH₂ on Cl and O", "at": "Si125", "share_percent": 76, "modes": 1, "harmonic_per_cm": {"r²SCAN+rVV10": 899, "rev-vdW-DF2": 862, "PBEsol": 850}}, {"assignment": "bend of OH on Si", "at": "O105", "share_percent": 67, "mixed_with": "motion of the slab's own bonds (17%)", "coupling_percent": 4, "modes": 1, "harmonic_per_cm": {"r²SCAN+rVV10": 857, "rev-vdW-DF2": 839, "PBEsol": 830}}, {"assignment": "twist of SiH₂ on Cl and O", "at": "Si125", "share_percent": 59, "modes": 1, "harmonic_per_cm": {"r²SCAN+rVV10": 743, "rev-vdW-DF2": 713, "PBEsol": 706}, "harmonic_with_D_per_cm": 552, "normal_intensity_km_per_mol": {"r²SCAN+rVV10": 1.4, "rev-vdW-DF2": 0.9, "PBEsol": 0.7}}, {"assignment": "Si–Cl stretch of Cl on Si", "at": "Cl129", "modes": 1, "harmonic_per_cm": {"r²SCAN+rVV10": 525, "rev-vdW-DF2": 504, "PBEsol": 512}, "harmonic_with_D_per_cm": 514, "bond_Å": {"r²SCAN+rVV10": 2.06, "rev-vdW-DF2": 2.077, "PBEsol": 2.068}, "force_constant_eV_per_Å2": 13.8}], "strongest_left_out_for_their_coupling": ["rock of SiH₂ on Cl and O", "symmetric Si–O stretch of O on two Si", "skeletal bend at SiH₂ on Cl and O"], "positions_Å": "Si74 1.17 10.61 11.10; Si76 -2.51 13.76 11.12; Si82 1.35 15.46 11.54; O98 1.30 11.28 12.56; O100 -2.34 14.45 12.59; H103 -1.79 13.97 13.22; O105 1.11 14.81 13.00; H109 1.89 14.55 13.50; Si125 1.03 11.44 14.14; H126 1.28 10.17 14.85; H127 1.85 12.54 14.67; Cl129 -0.94 11.92 14.47"}, "difference_spectrum": {"about": "r²SCAN+rVV10's harmonic spectrum of the moving groups alone, after the step less before, for a field along the normal, with Gaussian lines 20 cm⁻¹ wide at half height. These are its largest peaks above 1040 cm⁻¹ that come from the bands given, each as the km/mol of one line of the same height. A band that only shifts makes a loss beside a gain, though one of the two can be too low or too weak to be listed. Gases aren't included. Nor are any groups that were held, whose intensities can change by as much or more, as an adsorbate screens or turns them.", "peaks": [{"per_cm": 3834, "mostly": "O–H stretch of OH on Si"}, {"per_cm": 3783, "mostly": "O–H stretch of OH on Si"}, {"per_cm": 3743, "mostly": "O–H stretch of weakly hydrogen-bonded OH on Si"}, {"per_cm": 3695, "mostly": "O–H stretch of weakly hydrogen-bonded OH on Si"}, {"per_cm": 3097, "loss": 16, "mostly": "antisymmetric C–H stretch of CH₃ on Si"}, {"per_cm": 3010, "loss": 2.1, "mostly": "symmetric C–H stretch of CH₃ on Si"}, {"per_cm": 2265, "gain": 21, "mostly": "symmetric Si–H stretch of SiH₂ on Cl and O"}, {"per_cm": 1463, "mostly": "antisymmetric deformation of CH₃ on Si"}, {"per_cm": 1274, "loss": 16, "mostly": "umbrella of CH₃ on Si"}, {"per_cm": 1168, "mostly": "antisymmetric Si–O stretch of O on two Si"}, {"per_cm": 1084, "mostly": "antisymmetric Si–O stretch of O on two Si"}], "held_groups": "By PBEsol's forces in fields of ±0.1 V/Å, and with each bond as a local mode, the held bonds' stretches' summed normal intensity goes from 21 to 27 km/mol for 5 O–H."}, "run_times": ["r²SCAN+rVV10 relaxation in VASP, after a rough warm-up in PBEsol, 2 runs (115 to 124 atoms): 1,094 to 1,143 s each on 32 vCPUs (AMD EPYC, Intel Xeon).", "r²SCAN+rVV10 force constants and dipole derivatives by finite differences in VASP, after a rough warm-up in PBEsol, 15 runs (115 to 124 atoms): 931 to 6,281 s each on 32 vCPUs (AMD EPYC, Intel Xeon).", "rev-vdW-DF2 relaxation in VASP, after a rough warm-up in PBEsol, 2 runs (115 to 124 atoms): 1,216 to 1,620 s each on 16 vCPUs (AMD EPYC, Intel Xeon).", "rev-vdW-DF2 force constants and dipole derivatives by finite differences in VASP, after a rough warm-up in PBEsol, 12 runs (115 to 124 atoms): 785 to 6,153 s each on 16 vCPUs (AMD EPYC, Intel Xeon).", "PBEsol relaxation in VASP, after a rough warm-up in PBEsol, 2 runs (115 to 124 atoms): 484 to 1,532 s each on 16 vCPUs (AMD EPYC).", "PBEsol force constants and dipole derivatives by finite differences in VASP, after a rough warm-up in PBEsol, 12 runs (115 to 124 atoms): 412 to 3,258 s each on 16 vCPUs (AMD EPYC, Intel Xeon).", "PBEsol Born charges by perturbation theory in VASP, after a rough warm-up in PBEsol, 2 runs (115 to 124 atoms): 3,126 to 3,950 s each on 16 vCPUs (AMD EPYC, Intel Xeon).", "PBEsol forces in two fields along the normal in VASP, after a rough warm-up in PBEsol, 2 runs (115 to 124 atoms): 270 to 406 s each on 16 vCPUs (AMD EPYC)."]}